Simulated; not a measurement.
{"material": "amorphous Al₅₃La₄₇ oxide", "family": "amorphous high-κ oxides", "design": {"base": "Al", "second": "La", "second_percent": 47, "third": null, "third_percent": 0, "fourth": null, "fourth_percent": 0, "nitrogen": 0}, "nominal_atomic_percent": {"Al": 21.2, "La": 18.8, "O": 60.0}, "method": "The learned potential PET-MAD-S 1.6 cooled 6 melts of about 100 atoms (starting temperature 3400 to 3900 K) at 75 to 85 K/ps, with its pressure corrected to DFT's, to 45% of their starting temperature, and then to 300 K in a few ps. r²SCAN+rVV10 then relaxed each glass's atoms and volume at 0 K. Springs kept the hot anions from pairing. So fast a quench leaves more disorder than a real glass has, and the composition may really crystallise or unmix. VASP then calculated the cells in r²SCAN+rVV10 at one k-point, without spin. A cell counts as relaxed if no force is over 0.15 eV/Å. A learned potential proposes how the ions follow a strain or a field, and directions in which it slides are pinned. That can leave one cell's modulus a fifth too high. The moduli are Voigt's averages, an upper bound. Neighbours are counted within 1.32 times the cation's usual distance to its three nearest anions, and their means are over the cations. The mean bond length averages each kind of bond's median. The formation energy is from the elements' crystals and molecules, whose runs had their own cutoff and k-meshes, with no correction. The electrons' responses are plain r²SCAN's. The spectrum is of independent electrons on a finer mesh, with the empty bands raised by HSE06's shift. Tauc's line is fitted where α is 30,000 to 200,000 per cm, and no gap is given where it ends well below the cells' lowest transitions. The index is at 633 nm, from ε∞ in a finite field, with that spectrum's dispersion.", "check_against_measurements": {"summary": "Against measurements on dense films and bulk glasses of oxides and oxynitrides, this method's mean error, and its root-mean-square error in a change, were: density 1% low and 5% (45 cases); Young's modulus 18% low and 21% (29 cases); index 1% high and 3% (34 cases); dielectric constant κ 3% low and 37% (76 cases); Tauc gap 13% low and 23% (31 cases, and 1 with no value). Over amorphous materials of all sorts, they were 1% high and 2% for 50 bond lengths, and 1% high and 13% for 53 coordination numbers. No formation energy or thermal conductivity was compared.", "properties": {"density": {"bar": "met", "least_change_taken_as_resolved": "12%"}, "Young's modulus": {"bar": "missed, with an error in a change of 21% (23% among films), against a bar of 11% and 64% for predicting no change", "least_change_taken_as_resolved": "26%"}, "refractive index": {"bar": "missed, with an error in a change of 4.1% among films, against a bar of 3.5% and 19% for predicting no change", "least_change_taken_as_resolved": "7%"}, "dielectric constant κ": {"bar": "missed, with an error in a change of 37% (45% among films), against a bar of 15% and 90% for predicting no change", "least_change_taken_as_resolved": "57%"}, "Tauc gap": {"bar": "missed, with an error in a change of 23%, against a bar of 9% and 39% for predicting no change", "least_change_taken_as_resolved": "26%"}, "mean bond length": {"bar": "missed, with an error in a change of 2.7% among films, against a bar of 2% and 22% for predicting no change", "least_change_taken_as_resolved": "4%"}, "mean coordination number": {"bar": "missed, with an error in a change of 13% (15% among films), against a bar of 10% and 69% for predicting no change", "least_change_taken_as_resolved": "17%"}}}, "density_g_per_cm3": {"mean": 4.834, "standard_error": 0.045, "cells": 6}, "youngs_modulus_gpa": {"mean": 93.862, "standard_error": 4.061, "cells": 6}, "refractive_index": {"mean": 1.868, "standard_error": 0.011, "cells": 4}, "static_dielectric_constant": {"mean": 15.119, "standard_error": 0.451, "cells": 4}, "tauc_gap_ev": {"mean": 5.777, "standard_error": 0.019, "cells": 4}, "mean_coordination": {"mean": 5.425, "standard_error": 0.063, "cells": 6}, "mean_bond_length_angstrom": {"mean": 2.21, "standard_error": 0.007, "cells": 6}, "formation_energy_ev_per_atom": {"mean": -3.491, "standard_error": 0.009, "cells": 6}, "reuss_lower_bound_on_youngs_modulus_gpa": 88.982, "neighbours": {"Al": {"O": {"number": 4.102, "median_distance_angstrom": 1.767}}, "La": {"O": {"number": 6.912, "median_distance_angstrom": 2.505}}, "O": {"Al": {"number": 1.447, "median_distance_angstrom": 1.767}, "La": {"number": 2.169, "median_distance_angstrom": 2.505}}}, "spectrum": {"note": "Near and below the gap it includes the defect states that so fast a quench leaves.", "photon_energy_ev": [4.8, 5.3, 5.8, 6.3, 6.8, 7.3, 7.8, 8.3, 8.8], "epsilon_2": [0.0, 0.006, 0.064, 0.32, 1.121, 2.341, 2.938, 3.26, 3.518]}, "notes_on_the_results": {"remarks": ["HSE06's highest filled and lowest empty levels at Γ, which may be a defect's, lie 4.78, 5.13, 5.15, 5.25 eV apart in the cells. It puts the six levels on each side of the gap 1.25 eV further apart, on average, than r²SCAN does.", "Tauc's line is fitted to the cells' mean r²SCAN spectrum of independent electrons, raised by that much, where α is 30,000 to 200,000 cm⁻¹. α first reaches 10,000 cm⁻¹ at 5.85 eV and 100,000 cm⁻¹ at 6.60 eV.", "The cells' own indices are 1.895, 1.874, 1.854, 1.848, and those cells' mean density is 4.826 g/cm³."]}, "run_times": ["melt and quench on the learned potential PET-MAD-S 1.6 (with VASP's single points, to correct its pressure), 6 runs (100 atoms): 5,650 to 7,904 s each on 4 vCPUs (AMD EPYC).", "r²SCAN+rVV10 relaxation in VASP, 6 runs (100 atoms): 570 to 964 s each on 16 vCPUs (AMD EPYC).", "r²SCAN response to a field in VASP, 4 runs (100 atoms): 1,645 to 2,413 s each on 16 vCPUs (AMD EPYC, Intel Xeon).", "r²SCAN response to a field in VASP (again, by damped steps, as the Born charges had missed their sum rule) (100 atoms): 3,191 s on 16 vCPUs (AMD EPYC).", "r²SCAN+rVV10 force constants in VASP, 4 runs (100 atoms): 1,135 to 1,813 s each on 16 vCPUs (AMD EPYC, Intel Xeon).", "r²SCAN+rVV10 elastic constants in VASP, 6 runs (100 atoms): 1,162 to 1,896 s each on 16 vCPUs (AMD EPYC, Intel Xeon).", "HSE06 levels in VASP, 4 runs (100 atoms): 289 to 446 s each on 16 vCPUs (AMD EPYC).", "r²SCAN optical spectrum in VASP, 4 runs (100 atoms): 803 to 1,506 s each on 16 vCPUs (AMD EPYC)."]}